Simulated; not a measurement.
{"formula": "La2SiO5", "space_group": "P2_1/c", "property": "point defect", "of": {"defect": "interstitial O"}, "method": {"name": "DD-RSH-CAM supercell at one k-point, with the atoms held where r²SCAN left them after a search in PBEsol, and corrected for its size", "program": "VASP 6.6.1, with our DFT code for the band gap and the permittivities, and pydefect 0.10.1 for the correction", "known_error": "This sort of defect wasn't checked systematically, but donors' levels deeper than 0.1 eV were 0.4 eV from measured ones on average, and anion vacancies' 0.2 eV."}, "notes": ["Charges from +2 to −2 were calculated, in a supercell of 64 atoms whose images lie 9.7 Å apart. There, at one mean-value k-point, away from Γ, VASP relaxed 17 defect structures with PBEsol, and then, with r²SCAN, the best at each charge that the defect held. A relaxation stops, often at its first step in the second functional, once it is predicted to gain under 4 meV more in the first or 8 meV in the second, and that gain is counted. One that runs out of steps may have up to 50 meV left. The size correction (after Kumagai and Oba) uses a static permittivity of 13.3 to 15.9 by axis.", "Each charge's spin was chosen in PBEsol, at a k-point that splits degenerate levels, so a higher one may be the true one. Only its likeliest places were calculated, so a lower one may have been missed. Only the nearest neighbours are listed, so longer bonds may be left out.", "The remaining notes are on the crystal's structure and ground state.", "The gap in r²SCAN is typically 20 to 30% too narrow, by our tests."], "caution": "Some of these results are doubtful; see the notes after them.", "values": {"host_band_gap_eV": 7.71, "stable_charges": [2, 1, 0, -2], "transition_levels": [{"charges": "+2/+1", "above_valence_band_eV": 1.46, "below_conduction_band_eV": 6.25}, {"charges": "+1/0", "above_valence_band_eV": 2.08, "below_conduction_band_eV": 5.63}, {"charges": "0/-2", "above_valence_band_eV": 4.23, "below_conduction_band_eV": 3.48}]}, "structure": {"cell": {"a": 9.307, "b": 7.591, "c": 7.023, "beta": 108.86}, "sites": [["La", "4e", 0.0106, 0.125, 0.233], ["La", "4e", 0.3895, 0.1566, 0.0947], ["Si", "4e", 0.299, 0.5755, 0.0421], ["O", "4e", 0.112, 0.1269, 0.9531], ["O", "4e", 0.1207, 0.6313, 0.9944], ["O", "4e", 0.2916, 0.0725, 0.3674], ["O", "4e", 0.3656, 0.0372, 0.7515], ["O", "4e", 0.4087, 0.7412, 0.0529]], "relaxed_in": "r²SCAN", "starting_structure": "a calculated one from the Materials Project"}, "ground_state": {"method": "r²SCAN", "program": "our DFT code", "energy_above_hull_meV_per_atom": 0, "magnetic_order": "none"}, "notes_on_the_results": {"notes": ["VASP then ran DD-RSH-CAM on five of the defect's structures and on the perfect cell, with the atoms held. Those are the states that were stable in r²SCAN or might become so, and the hybrid hasn't tested any other charge. The valence-band top is the perfect cell's highest level, moved by r²SCAN's step from its k-point to the true top, and the gap of 7.7 eV is DD-RSH-CAM's by our DFT code. DD-RSH-CAM's share of exact exchange falls from 100% at short range to 28% at long range, which is the inverse of the crystal's electronic permittivity, and is half way between at 0.3 Å.", "As the Fermi level rises through the gap, the defect's charge goes from +2 to +1, then 0, then −2. (+2/+1) lies 1.46 eV above the valence-band top and 6.25 eV below the conduction-band bottom. (+1/0) lies 2.08 eV above the valence-band top and 5.63 eV below the conduction-band bottom. (0/−2) lies 4.23 eV above the valence-band top and 3.48 eV below the conduction-band bottom. It takes more than one electron at once (negative U), and there the charge −1 lies 0.17 eV higher.", "Counting from the valence-band top, the study from r²SCAN's energies, in HSE06's gap of 6.2 eV, has (+2/+1) at 0.31 eV; (+1/0) at 1.01 eV; (0/−2) at 2.98 eV. That puts (+2/+1) 5.93 eV, (+1/0) 5.23 eV and (0/−2) 3.25 eV below HSE06's conduction-band bottom.", "At a charge of −2, it has 3 La at 2.28 to 2.41 Å, 5 O at 2.47 to 2.66 Å and 1 Si at 2.70 Å. At a charge of 0, it has 1 O at 1.48 Å. At a charge of +1, with one unpaired electron and 91% of the atoms' spin on two O, it has 1 O at 1.36 Å. At a charge of +2, it has 2 O at 1.47 to 1.50 Å.", "At a charge of +1, DD-RSH-CAM leaves a force of 2.2 eV/Å, net of any in the perfect cell, on an atom, so that state might gain up to some tenths of an eV by relaxing.", "Much of the conduction-band bottom lies on La, whose 4f levels r²SCAN misplaces, so the defect's levels are less sure than usual.", "In the study in r²SCAN, the last hole at a charge of +2 is bound hardly more deeply, if at all, than one that traps itself in the perfect crystal, which gains 0.65 eV with its self-interaction avoided. So it may belong or pass to the host, and that charge may not be stable. In our tests on nine oxides of Zn, Cd or main-group metals, DD-RSH-CAM's gap was always wider than the measured one, by 0.7 eV on average. So this gap may be too wide, and levels may lie nearer one edge or both than is given.", "The remaining notes are on the crystal's structure and ground state.", "Learned potentials relaxed some other structures of this formula and put them higher, and DFT didn't calculate them, so one may still be lower."]}, "run_times": {"this_property": ["Our DFT code, r²SCAN DFPT permittivity and Born charges with their ground state (32 atoms, 24 k-points, further k-points of its own for the field's response): 19 s on 16 vCPUs (AMD EPYC).", "Our DFT code, RPA@r²SCAN dielectric matrix at one q-point with its ground state (32 atoms, 2 k-points, 1,959 empty bands, 150 eV screening cutoff): 80 s on 16 vCPUs (AMD EPYC).", "Our DFT code, DD-RSH-CAM single point (32 atoms, 12 k-points): 1.9 min on 16 vCPUs (AMD EPYC).", "Our DFT code, DD-RSH-CAM's screened stand-in single point with band energies (32 atoms, 12 k-points, bands at 4 k-points): 3.3 min on 16 vCPUs (AMD EPYC).", "Our DFT code, r²SCAN single point (32 atoms, 24 k-points): 11 s on 4 vCPUs (AMD EPYC).", "Our DFT code, HSE06 single point with band energies (32 atoms, 12 k-points, bands at 4 k-points): 3.3 min on 16 vCPUs (AMD EPYC).", "Our DFT code, r²SCAN single point with band energies (32 atoms, 54 k-points, bands at 4 k-points): 13 s on 16 vCPUs (Intel Xeon).", "Our DFT code, r²SCAN DFPT Γ-point phonons, permittivity and Born charges with their ground state (32 atoms, 24 k-points, further k-points of its own for the field's response): 65 s on 16 vCPUs (AMD EPYC).", "pydefect, finite-size charge corrections, 20 runs: 2 to 3 s each on 4 vCPUs, summing to 53 s.", "Its runs, timed or not, include those on the perfect crystal, and the semilocal search for the defect's structures."]}}